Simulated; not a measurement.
{"material": "amorphous Hf₀.₅Nb₀.₅O₁.₃₇N₀.₅₉ on GaN", "family": "amorphous insulators on GaN and silicon carbide", "design": {"channel": "GaN", "host": "Nb", "guest": "Hf", "share": 0.5, "nitrogen": 0.3}, "what": "one cell of amorphous Hf₀.₅Nb₀.₅O₁.₃₇N₀.₅₉", "formula": "Hf17Nb17N19O48", "method": "Quenched from the melt with the learned potential PET-MAD, which also gave the vibrations, and relaxed with its cell in r²SCAN (our DFT code). The gap with vibrations is from one snapshot, so its difference from the gap at rest is noisy. A gap is at Γ. It passes over one filled level for every 20 anions, and up to as many empty ones that are spread over fewer than ten atoms. The optical permittivity is from r²SCAN in VASP.", "check_against_measurements": {"summary": "Barriers for holes were compared with 18 photoemission values from three groups, mostly of simple oxides on GaN. A change of insulator within one group's values was 0.63 eV off, against 1.03 eV for predicting no change, but among the metal oxides alone it was hardly better than predicting no change. Barriers for electrons failed the same check (1.6 eV off, no better than no change), and oxynitrides, the interface's own dipole and the other properties are unchecked.", "properties": {"barrier for holes": {"bar": "missed, with an error in a change of 0.63 eV, where 0.5 was allowed and predicting no change gives 1.03", "least_change_taken_as_resolved": "0.65 eV"}}, "failed": {"barrier for electrons": "an error in a change of 1.63 eV, against a bar of 0.50 and 1.60 for predicting no change"}}, "known_limit": "Against 12 measured cases on GaN and SiC, ten of this method's conduction edges were within about 0.8 eV, as often high as low. MgO's was about 3 eV too low, and that of an oxide of Al and Ti 1.5 eV too high. So a change in the barrier for electrons between insulators was no better than predicting none.", "caveats": ["By our own rule, a cell is partly crystallised if its cations' strongest Bragg peak is over half a perfect crystal's. Glassy ones have 0.15 to 0.4 of it, and some lie between.", "The hybrid's gaps of these glasses can miss those of real films by about 2 eV either way. Silica's is 9.9 eV against a measured 8.9 (Afanas'ev and Stesmans, 2000), and MgO's barriers on GaN are 2.3 eV for holes and 0.1 for electrons, against a measured 1.2 and 2.8 (Supardan and colleagues, 2019)."], "quench_ps": 13.8, "partly_crystallised": false, "gap_ev": {"r2scan": 2.823, "hse06": 3.666, "dielectric_dependent_pbe0": 3.993, "dielectric_dependent_pbe0_with_vibrations": 3.838}, "cations": {"Hf": {"anions_around": 6.294, "median_bond_angstrom": 2.119}, "Nb": {"anions_around": 5.529, "median_bond_angstrom": 1.994}}, "largest_force_left_ev_angstrom": 0.049, "structure_from_learned_potential": {"lattice_angstrom": [[11.24, 0.0, 0.0], [0.0, 11.24, 0.0], [0.0, 0.0, 11.24]], "sites_fractional": [["Hf", 0.6019, 0.6591, 0.2905], ["Hf", 0.2272, 0.0297, 0.064], ["O", 0.2895, 0.6141, 0.7532], ["O", 0.9472, 0.7072, 0.1671], ["Nb", 0.9566, 0.0146, 0.9977], ["N", 0.3868, 0.5648, 0.5283], ["O", 0.8694, 0.4094, 0.3625], ["Nb", 0.8988, 0.5534, 0.2727], ["O", 0.908, 0.5272, 0.7443], ["O", 0.2484, 0.1957, 0.7208], ["Hf", 0.5409, 0.3342, 0.807], ["N", 0.3074, 0.023, 0.4446], ["O", 0.1724, 0.4186, 0.613], ["Nb", 0.6997, 0.2101, 0.0024], ["Nb", 0.0858, 0.7363, 0.0633], ["Hf", 0.4903, 0.036, 0.9298], ["O", 0.798, 0.9408, 0.1275], ["O", 0.2256, 0.2946, 0.0896], ["O", 0.6135, 0.0796, 0.0711], ["N", 0.6138, 0.1413, 0.8388], ["Hf", 0.7552, 0.5068, 0.8302], ["O", 0.8918, 0.4626, 0.9619], ["O", 0.1788, 0.4536, 0.936], ["O", 0.7365, 0.6661, 0.8999], ["N", 0.0936, 0.102, 0.9616], ["O", 0.4163, 0.6298, 0.2905], ["O", 0.5245, 0.0449, 0.5397], ["N", 0.3472, 0.1451, 0.9767], ["Hf", 0.882, 0.0036, 0.5643], ["O", 0.3662, 0.3693, 0.838], ["Nb", 0.6282, 0.9006, 0.1433], ["Nb", 0.673, 0.3837, 0.2766], ["N", 0.5369, 0.7197, 0.7387], ["Nb", 0.189, 0.4592, 0.1592], ["Nb", 0.0157, 0.4868, 0.8678], ["O", 0.9499, 0.1387, 0.4236], ["O", 0.6921, 0.2686, 0.3981], ["O", 0.0196, 0.9196, 0.1295], ["N", 0.9174, 0.6865, 0.3909], ["Nb", 0.404, 0.2906, 0.1073], ["Nb", 0.2225, 0.5674, 0.6024], ["O", 0.5957, 0.8817, 0.9549], ["N", 0.2083, 0.6404, 0.1227], ["O", 0.8464, 0.1417, 0.9734], ["Nb", 0.576, 0.7134, 0.9], ["O", 0.0808, 0.6654, 0.6439], ["N", 0.55, 0.7416, 0.1274], ["N", 0.0407, 0.9061, 0.4025], ["O", 0.9387, 0.9035, 0.8795], ["O", 0.9416, 0.3395, 0.582], ["Hf", 0.3559, 0.8062, 0.7533], ["O", 0.3442, 0.8061, 0.5779], ["Hf", 0.4112, 0.4398, 0.3782], ["Nb", 0.1426, 0.0576, 0.3947], ["O", 0.7116, 0.9458, 0.6274], ["N", 0.1886, 0.6696, 0.4454], ["Nb", 0.8516, 0.2652, 0.4693], ["O", 0.7127, 0.3431, 0.882], ["N", 0.553, 0.9665, 0.2917], ["Hf", 0.3636, 0.7577, 0.1266], ["O", 0.0111, 0.0844, 0.6528], ["O", 0.8011, 0.9491, 0.4086], ["N", 0.1996, 0.0624, 0.241], ["O", 0.5329, 0.5317, 0.9013], ["O", 0.3984, 0.293, 0.4665], ["O", 0.6296, 0.4708, 0.6959], ["O", 0.2139, 0.8516, 0.0343], ["Hf", 0.0341, 0.7898, 0.775], ["Nb", 0.3463, 0.7303, 0.4274], ["Hf", 0.0836, 0.2437, 0.6448], ["O", 0.4116, 0.1698, 0.2261], ["O", 0.9431, 0.8395, 0.6214], ["N", 0.2444, 0.4374, 0.3057], ["O", 0.5048, 0.2325, 0.6637], ["O", 0.4051, 0.9455, 0.1019], ["N", 0.7708, 0.1667, 0.5986], ["N", 0.739, 0.5476, 0.2234], ["O", 0.5956, 0.5075, 0.4169], ["O", 0.426, 0.9629, 0.7842], ["N", 0.5616, 0.7441, 0.4606], ["Hf", 0.6283, 0.9135, 0.4534], ["Hf", 0.893, 0.8588, 0.2662], ["Hf", 0.3586, 0.163, 0.5674], ["Nb", 0.3867, 0.0162, 0.2916], ["N", 0.0494, 0.6637, 0.9133], ["O", 0.3644, 0.466, 0.0798], ["O", 0.5306, 0.2973, 0.9973], ["O", 0.177, 0.1977, 0.4955], ["N", 0.5136, 0.3751, 0.2336], ["O", 0.7168, 0.7983, 0.2723], ["Hf", 0.5544, 0.6029, 0.5821], ["Hf", 0.2155, 0.2599, 0.8941], ["O", 0.3895, 0.7198, 0.9381], ["Hf", 0.3485, 0.5344, 0.9141], ["O", 0.1879, 0.858, 0.7761], ["Nb", 0.0341, 0.7547, 0.4858], ["Nb", 0.6352, 0.1007, 0.6667], ["O", 0.0186, 0.4766, 0.1792], ["O", 0.0554, 0.3178, 0.8125], ["O", 0.7356, 0.2956, 0.1427], ["O", 0.3267, 0.8378, 0.2902]]}, "structure_after_r2scan": {"lattice_angstrom": [[11.3, -0.034, 0.285], [-0.034, 11.199, -0.043], [0.285, -0.043, 11.177]], "sites_fractional": [["Hf", 0.6035, 0.6589, 0.2831], ["Hf", 0.223, 0.0286, 0.0699], ["O", 0.2839, 0.615, 0.7594], ["O", 0.9472, 0.7089, 0.1689], ["Nb", 0.9554, 0.0159, 0.0048], ["N", 0.3853, 0.5654, 0.5299], ["O", 0.8734, 0.4137, 0.3679], ["Nb", 0.8976, 0.5537, 0.2747], ["O", 0.9261, 0.5218, 0.7431], ["O", 0.2451, 0.1949, 0.722], ["Hf", 0.5425, 0.3374, 0.805], ["N", 0.3063, 0.0238, 0.4474], ["O", 0.1677, 0.4222, 0.623], ["Nb", 0.7022, 0.2119, 0.9925], ["Nb", 0.091, 0.7339, 0.0665], ["Hf", 0.4902, 0.0351, 0.9328], ["O", 0.804, 0.9448, 0.1278], ["O", 0.2255, 0.2936, 0.0955], ["O", 0.6169, 0.0772, 0.0659], ["N", 0.6145, 0.1409, 0.836], ["Hf", 0.7644, 0.504, 0.815], ["O", 0.8819, 0.4662, 0.9626], ["O", 0.1764, 0.4489, 0.9422], ["O", 0.7358, 0.6646, 0.8792], ["N", 0.095, 0.103, 0.969], ["O", 0.417, 0.6285, 0.2899], ["O", 0.522, 0.0436, 0.5369], ["N", 0.3454, 0.1452, 0.9805], ["Hf", 0.8827, 0.9964, 0.5589], ["O", 0.3668, 0.3667, 0.8412], ["Nb", 0.6329, 0.9045, 0.1391], ["Nb", 0.6711, 0.3818, 0.2746], ["N", 0.5319, 0.7203, 0.7313], ["Nb", 0.1886, 0.457, 0.1648], ["Nb", 0.0165, 0.4839, 0.8761], ["O", 0.9571, 0.1431, 0.41], ["O", 0.6984, 0.2643, 0.3911], ["O", 0.024, 0.9222, 0.1349], ["N", 0.9153, 0.6861, 0.3961], ["Nb", 0.4019, 0.2901, 0.1078], ["Nb", 0.2213, 0.5707, 0.6074], ["O", 0.5958, 0.8795, 0.9494], ["N", 0.211, 0.6383, 0.1252], ["O", 0.8488, 0.142, 0.97], ["Nb", 0.5756, 0.7133, 0.8875], ["O", 0.081, 0.6705, 0.6456], ["N", 0.5526, 0.7458, 0.1278], ["N", 0.0347, 0.9091, 0.4133], ["O", 0.9384, 0.9068, 0.8847], ["O", 0.9408, 0.333, 0.5824], ["Hf", 0.3503, 0.8069, 0.7587], ["O", 0.3409, 0.8066, 0.5833], ["Hf", 0.4062, 0.4419, 0.3758], ["Nb", 0.1416, 0.0613, 0.406], ["O", 0.706, 0.9411, 0.6229], ["N", 0.1903, 0.672, 0.4472], ["Nb", 0.8542, 0.2627, 0.4652], ["O", 0.7145, 0.3426, 0.8711], ["N", 0.5532, 0.9687, 0.2877], ["Hf", 0.3667, 0.757, 0.1285], ["O", 0.0133, 0.0821, 0.6368], ["O", 0.8003, 0.9558, 0.4038], ["N", 0.1999, 0.0612, 0.2492], ["O", 0.5279, 0.529, 0.8936], ["O", 0.4016, 0.2966, 0.4686], ["O", 0.6376, 0.4725, 0.6874], ["O", 0.2185, 0.8498, 0.037], ["Hf", 0.0303, 0.7884, 0.7804], ["Nb", 0.3482, 0.7327, 0.4298], ["Hf", 0.0801, 0.2456, 0.6486], ["O", 0.4124, 0.1728, 0.2286], ["O", 0.9369, 0.8356, 0.6285], ["N", 0.2413, 0.4336, 0.3106], ["O", 0.5044, 0.2319, 0.6648], ["O", 0.4029, 0.9475, 0.1039], ["N", 0.7705, 0.1617, 0.5929], ["N", 0.7424, 0.545, 0.222], ["O", 0.5944, 0.5057, 0.4138], ["O", 0.4253, 0.9615, 0.7898], ["N", 0.5562, 0.7439, 0.4555], ["Hf", 0.627, 0.9137, 0.4474], ["Hf", 0.8942, 0.8606, 0.2681], ["Hf", 0.3605, 0.1659, 0.5695], ["Nb", 0.3863, 0.0178, 0.2913], ["N", 0.0527, 0.6622, 0.9172], ["O", 0.3638, 0.4656, 0.0808], ["O", 0.5314, 0.2965, 0.9956], ["O", 0.1812, 0.2054, 0.4979], ["N", 0.5145, 0.3776, 0.2309], ["O", 0.7165, 0.8011, 0.2725], ["Hf", 0.5536, 0.6011, 0.5749], ["Hf", 0.2142, 0.2571, 0.8967], ["O", 0.3924, 0.7194, 0.9394], ["Hf", 0.3457, 0.5335, 0.9158], ["O", 0.1822, 0.8599, 0.7826], ["Nb", 0.0318, 0.7531, 0.4889], ["Nb", 0.6319, 0.0965, 0.6635], ["O", 0.0191, 0.4769, 0.1756], ["O", 0.053, 0.3126, 0.8217], ["O", 0.733, 0.2989, 0.1329], ["O", 0.328, 0.8383, 0.2937]]}, "run_times": ["r²SCAN and HSE06 on the channel's crystal in our DFT code (4 atoms): 11 s on 16 vCPUs (Intel Xeon).", "melt, quench and vibrations of the glass with PET-MAD, 6 runs (101 atoms): 1,695 to 5,231 s each on 4 vCPUs (AMD EPYC).", "r²SCAN relaxation of the glass in our DFT code, 6 runs (101 atoms): 303 to 1,516 s each on 16 vCPUs (Intel Xeon).", "levels of the glass in our DFT code, once with HSE06 and twice with dielectric-dependent PBE0, 6 runs (101 atoms): 376 to 918 s each on 16 vCPUs (Intel Xeon).", "melt and quench of the insulator on the channel with PET-MAD, 10 runs (282 atoms): 659 to 2,137 s each on 16 vCPUs (AMD EPYC, Intel Xeon).", "r²SCAN relaxation of the stack in our DFT code, 10 runs (372 atoms): 440 to 1,296 s each on 16 vCPUs (Intel Xeon)."]}